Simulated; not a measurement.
{"formula": "Hf2NbAl", "space_group": "P4/mmm", "property": "relaxed structure and formation energy", "method": {"name": "r²SCAN", "program": "dft", "known_error": "On alloys and other crystals with few anions or none in our tests, it missed measured formation enthalpies by 0.05 eV per atom and volumes by 1.5% on average. Its competing phases and elements may have used any of our builds. Put on one zero, their energies agreed within 0.13 meV per atom in nine of ten, but about one magnetic run in fifty ended in another state."}, "notes": ["A learned potential took the relaxation's first steps, and DFT finished it. No distortion of lower symmetry was looked for, except any that an order of spins or orbitals brings, so the crystal may be unstable against one.", "The values with spin–orbit coupling rest on a further run, with no atom moved. All the others leave it out.", "The hull is built from a list of measured and predicted phases of these elements, in the same method. Most of those were relaxed by a learned potential and then loosely by DFT, which in a few left the potential's cell as it was.", "In our tests the cohesive energies of 22 transition metals missed by 0.4 eV per atom on average, and a compound carries its elements' errors in proportion.", "The states at the Fermi level are averaged over about 0.1 eV.", "The formation energy is relative to hcp Hf, bcc Nb and fcc Al."], "values": {"formation_energy_eV_per_atom": -0.211, "energy_above_hull_meV_per_atom": 58, "cohesive_energy_eV_per_atom": 5.9, "band_gap_eV": 0.0, "states_at_fermi_level_per_eV_per_atom": 0.9, "unenhanced_sommerfeld_coefficient_mJ_per_K2_per_mol_of_atoms": 2.12, "density_g_per_cm3": 10.17, "volume_Å3_per_atom": 19.46, "magnetic_order": "none", "formation_energy_with_spin_orbit_eV_per_atom": -0.216, "band_gap_with_spin_orbit_eV": 0.0, "states_at_fermi_level_with_spin_orbit_per_eV_per_atom": 0.88, "dimensions_of_bonding": 3, "is_polar": false, "nearest_neighbours_Å": {"Hf–Nb": 2.92, "Hf–Al": 2.95}, "neighbours": {"Hf": "4 Nb at 2.92 Å, 4 Al at 2.95 Å and 6 Hf (1 at 3.18, 1 at 3.29 and 4 at 3.47 Å)", "Nb": "8 Hf at 2.92 Å, 2 Al at 3.24 Å and 4 Nb at 3.47 Å", "Al": "8 Hf at 2.95 Å and 2 Nb at 3.24 Å"}, "shortest_distances_of_other_pairs_Å": {"Al–Al": 3.47}, "lowest_mixture_of_other_formulas": [{"formula": "Hf2Nb2Al3", "space_group": "P6/mmm", "share_of_atoms": 0.583, "formation_energy_eV_per_atom": -0.462, "structure_is_by_analogy": true}, {"formula": "Hf", "share_of_atoms": 0.333}, {"formula": "Nb", "share_of_atoms": 0.083}], "energy_above_that_mixture_meV_per_atom": 58}, "structure": {"cell": {"a": 3.466, "c": 6.479}, "sites": [["Hf", "2g", 0, 0, 0.2458], ["Nb", "1c", 0.5, 0.5, 0], ["Al", "1d", 0.5, 0.5, 0.5]], "relaxed_in": "r²SCAN", "before_relaxation": {"source": "a calculated one from the Alexandria database", "space_group": "P4/mmm", "cell": {"a": 3.469, "c": 6.525}, "sites": [["Hf", "2g", 0, 0, 0.2461], ["Nb", "1c", 0.5, 0.5, 0], ["Al", "1d", 0.5, 0.5, 0.5]]}}, "notes_on_the_results": {"notes": ["Another structure of this formula, one built by analogy with a form of Ti₂NbAl, in space group Cmcm, lies 34 meV per atom below the crystal. That structure has a formation energy of −0.245 eV per atom and 19.3 Å³ per atom, and is listed with 8 atoms in its primitive cell. On its own mesh of k-points, that structure's gap is zero in r²SCAN.", "No lower state came from starting with parallel or opposed spins."]}, "run_times": {"relaxation_and_ground_state": ["The learned potential PET-MAD, first guess at the structure, which DFT may not use (4 atoms): 11 s on 4 vCPUs (AMD EPYC).", "r²SCAN single point, 17 runs: from 6 s (4 atoms, 500 k-points, light settings) to 32 s (8 atoms, 250 k-points, spin-polarised, light settings) on 4 vCPUs (Intel Xeon), summing to 3.8 min.", "r²SCAN relaxation (4 atoms, 486 k-points, 6 steps): 16 s on 4 vCPUs (Intel Xeon).", "r²SCAN relaxation (4 atoms, 2,700 k-points, 4 steps): 14 s on 16 vCPUs (Intel Xeon).", "r²SCAN single point with band energies (4 atoms, 576 k-points, bands at 256 k-points): 16 s on 4 vCPUs (Intel Xeon).", "r²SCAN single point with density of states (4 atoms, 1,728 k-points): 20 s on 4 vCPUs (Intel Xeon).", "r²SCAN+SOC single point with density of states (4 atoms, 1,728 k-points): 17 s on 16 vCPUs (Intel Xeon).", "Together these used 28 vCPU-minutes."]}}